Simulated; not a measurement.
{"formula": "V3OF11", "space_group": "P1", "property": "band gap", "method": {"name": "HSE06, without phonons or spin–orbit coupling", "program": "dft", "known_error": "In our tests on seven magnetic oxides of Ti or V, HSE06's gap was 0.9 to 2.2 eV wider than the measured one."}, "notes": ["The least direct gap is taken within one spin.", "HSE06's band edges were sought on its k-mesh, at points where the ground state's bands lie at or near their edges, and where its own levels pointed to a narrower gap. So a place that symmetry doesn't fix is usually taken from those bands, and is only rough.", "Excitations within a partly filled d shell can absorb light far below this gap.", "Coordinates of k are in the reciprocal axes of the conventional cell.", "The remaining notes are on the crystal's structure and ground state.", "r²SCAN+U+rVV10 can choose the wrong magnetic order, or give one to a crystal that really has none.", "A U can give moments to a compound with one d electron that really has none, as it does the metal SrVO₃, and VO₂, whose ions really pair."], "caution": "The crystal's structure or ground state is in some doubt; see the notes after the results.", "values": {"band_gap_eV": 3.51, "gap_type": "indirect, but nearly direct", "valence_top_at": "near k = (0.24, 0.44, 0.41)", "conduction_bottom_at": "Γ", "least_direct_gap_eV": 3.52, "least_direct_gap_at": "zone-boundary point k = (0.5, 0.5, 0.5)", "sizes_of_the_largest_moments_within_atomic_spheres_μB": {"V": 0.75}}, "structure": {"cell": {"a": 4.955, "b": 5.343, "c": 13.874, "alpha": 81.54, "beta": 89.98, "gamma": 89.99}, "sites": [["V", "1a", 0, 0, 0], ["V", "1a", 0.0216, 0.6921, 0.6685], ["V", "1a", 0.0545, 0.3033, 0.3395], ["V", "1a", 0.4862, 0.4706, 0.0063], ["V", "1a", 0.5218, 0.1922, 0.6685], ["V", "1a", 0.5409, 0.8325, 0.3332], ["O", "1a", 0.2216, 0.0464, 0.3691], ["O", "1a", 0.3192, 0.2137, 0.036], ["F", "1a", 0.1434, 0.0523, 0.8852], ["F", "1a", 0.1428, 0.3886, 0.2183], ["F", "1a", 0.1426, 0.7131, 0.5506], ["F", "1a", 0.2113, 0.3772, 0.7029], ["F", "1a", 0.2021, 0.694, 0.0353], ["F", "1a", 0.3385, 0.5267, 0.3687], ["F", "1a", 0.3323, 0.8775, 0.7025], ["F", "1a", 0.4001, 0.2152, 0.5507], ["F", "1a", 0.3987, 0.8848, 0.2183], ["F", "1a", 0.3989, 0.5552, 0.8849], ["F", "1a", 0.6438, 0.1727, 0.786], ["F", "1a", 0.6387, 0.8377, 0.4526], ["F", "1a", 0.6403, 0.5115, 0.1153], ["F", "1a", 0.7115, 0.5076, 0.6339], ["F", "1a", 0.7043, 0.8299, 0.9664], ["F", "1a", 0.736, 0.1565, 0.2998], ["F", "1a", 0.8051, 0.3238, 0.9668], ["F", "1a", 0.8364, 0.662, 0.2995], ["F", "1a", 0.8321, 0.0077, 0.6337], ["F", "1a", 0.8996, 0.3441, 0.4484], ["F", "1a", 0.9009, 0.6718, 0.7861], ["F", "1a", 0.9029, 1.0051, 0.1194]], "relaxed_in": "r²SCAN+U+rVV10 (U = 1 eV on V)", "starting_structure": "a calculated one from the Materials Project"}, "ground_state": {"method": "r²SCAN+U+rVV10", "program": "dft", "energy_above_hull_meV_per_atom": 13, "band_gap_eV": 1.78, "magnetic_order": "ferrimagnetic", "kind_of_order_is_decided_in_this_method": false}, "notes_on_the_results": {"notes": ["Both edges belong to the majority spin.", "The remaining notes are on the crystal's structure and ground state.", "Another structure of this formula, one from the Materials Project in space group Pc, lies 7 meV per atom below the crystal.", "The magnetic order is undecided, since the lowest states are too close to rank with confidence."]}, "run_times": {"this_property": ["HSE06 single point with band energies (30 atoms, 24 k-points, bands at 5 k-points, spin-polarised): 4.8 min on 16 vCPUs (Intel Xeon)."]}}